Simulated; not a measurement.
{"material": "amorphous Mo₆₀B₄₀", "nominal_atomic_percent": {"B": 40.0, "Mo": 60.0}, "how_its_cells_were_made": "The learned potential PET-MAD-S 1.6 cooled 6 melts of about 100 atoms (starting temperature 3600 to 3900 K) at 98 to 110 K/ps, with its pressure corrected to DFT's, to 45% of their starting temperature, and then to 300 K in a few ps. VASP, in r²SCAN at one k-point, without spin, then relaxed each glass's atoms and volume at 0 K. So fast a quench leaves more disorder than a real glass has, and the composition may really crystallise or unmix.", "cell": "Number 6 of 6. One cell's values scatter about the glass's.", "atoms_in_the_cell": {"B": 40, "Mo": 60}, "structure": {"method": "A learned potential's quench, relaxed in r²SCAN by VASP.", "cubic_cell_side_angstrom": 10.621, "positions_angstrom": {"B": [[1.34, 7.45, 2.58], [8.74, 5.91, 7.8], [3.88, 2.61, 5.4], [9.75, 0.39, 5.1], [0.02, 9.64, 10.48], [3.55, 9.82, 8.03], [9.04, 4.44, 4.72], [4.19, 5.14, 7.77], [6.37, 2.51, 3.09], [8.26, 4.63, 8.9], [7.0, 3.55, 8.59], [4.35, 6.89, 7.79], [9.27, 8.49, 10.14], [6.16, 5.75, 4.15], [1.16, 2.78, 8.46], [6.4, 0.77, 0.49], [9.99, 9.23, 8.69], [2.94, 5.24, 1.01], [0.05, 5.7, 8.06], [8.17, 9.38, 2.71], [5.93, 3.83, 2.02], [5.61, 8.31, 2.2], [6.86, 10.1, 8.81], [3.64, 3.99, 0.14], [5.92, 7.59, 6.9], [2.94, 8.15, 8.51], [1.14, 1.41, 2.94], [0.0, 1.66, 4.31], [2.57, 0.64, 8.22], [4.8, 10.14, 4.72], [2.76, 0.98, 1.14], [8.79, 5.93, 1.58], [7.62, 8.45, 6.2], [9.08, 1.79, 8.09], [0.5, 8.61, 3.49], [2.47, 5.11, 5.33], [9.09, 4.27, 1.12], [4.93, 7.84, 0.67], [6.66, 2.18, 9.99], [0.38, 4.02, 7.71]], "Mo": [[1.32, 10.38, 4.67], [6.4, 5.75, 8.15], [2.33, 9.97, 10.04], [1.55, 7.43, 5.06], [5.11, 8.5, 9.14], [4.84, 3.34, 9.01], [2.29, 3.2, 1.76], [2.61, 2.16, 9.86], [8.9, 10.35, 7.08], [8.51, 0.53, 9.87], [5.89, 8.09, 4.55], [6.29, 0.17, 2.71], [0.31, 0.74, 8.86], [10.04, 7.57, 6.95], [7.12, 9.32, 0.55], [3.66, 8.53, 6.17], [9.31, 8.65, 4.62], [6.94, 6.9, 0.3], [4.41, 5.97, 9.99], [0.39, 1.32, 0.78], [0.22, 1.95, 6.53], [1.53, 9.81, 1.94], [8.41, 2.29, 4.68], [4.98, 6.06, 2.22], [9.93, 3.3, 9.76], [4.5, 6.03, 5.62], [4.55, 3.79, 3.72], [9.36, 6.12, 9.98], [2.18, 6.33, 7.4], [4.92, 0.58, 9.31], [5.75, 1.62, 5.02], [4.38, 9.99, 1.09], [2.71, 3.58, 7.04], [5.77, 3.74, 6.44], [8.67, 3.71, 6.98], [2.45, 5.59, 3.19], [9.89, 8.2, 1.59], [0.54, 5.6, 1.28], [1.32, 9.46, 7.28], [3.48, 8.49, 3.39], [9.61, 0.38, 2.76], [5.86, 9.88, 6.84], [0.84, 7.61, 9.49], [4.88, 2.22, 1.1], [1.89, 2.91, 4.51], [10.06, 6.25, 3.65], [1.62, 4.75, 9.63], [6.96, 4.36, 0.14], [10.35, 3.48, 2.92], [3.39, 0.68, 6.24], [0.32, 4.9, 5.76], [3.5, 0.98, 3.31], [7.96, 2.17, 1.43], [7.58, 7.28, 2.86], [6.9, 1.56, 7.7], [7.5, 10.39, 4.87], [7.77, 6.18, 5.66], [2.66, 7.49, 0.73], [7.81, 8.13, 8.44], [7.68, 4.58, 3.04]]}}, "density": {"method": "The volume that VASP's r²SCAN gave after the learned potential's quench.", "known_error": "Against 31 measured amorphous metals it was 3% high on average, and its root-mean-square error in a change was 9%.", "g_per_cm3": 8.58}, "resistivity": {"method": "Calculated by the Kubo–Greenwood formula, in r²SCAN without spin, by our plane-wave PAW DFT code, at 500 eV on a shifted 3×3×3 mesh. The formula's delta function is broadened to a half-width of 0.1 eV at 1/e of its height. The conductivity is averaged over the axes. The structure is VASP's relaxed one, with no thermal motion, so the temperature enters only by the Fermi function. Spin–orbit coupling, localisation beyond the cell, and a real sample's impurities, voids and surfaces are left out.", "known_error": "It narrowly missed our bar on 93 measured amorphous metals with under 40% of Mn, Fe and Co. It was about 10% low on average, and the root-mean-square error of the logarithm was 26% (32% among films), against 53% for one constant. By a split made afterwards, the 71 that are based on transition metals give 21% against 28%, with 83% of clearly different pairs in the right order, where our bar is 85%. All ten that measure over 300 µΩ cm came out at 0.4 to 0.7 of that. Only one of the 93 held nitrogen, and none was a boride or phosphide of an early transition metal.", "at_300_k_microohm_cm": 133.0, "at_other_broadenings_microohm_cm": {"0.05 eV": 121.0, "0.2 eV": 139.0, "0.4 eV": 138.0}, "notes_on_the_results": {"cautions": ["Among the checked alloys that were calculated at 100 to 200 µΩ cm, one constant did as well as this method (22%), so a small difference from another such alloy may not be real."]}}, "density_of_states": {"method": "Our sums over the same levels, in r²SCAN without spin, by our plane-wave PAW DFT code, each broadened by exp(−x²/s²) with s = 0.15 eV, and counting both spins.", "known_error": "It wasn't checked against measurements. A measured Sommerfeld coefficient is larger than the bare one, by the electrons' coupling to vibrations and spins.", "at_the_fermi_level_per_ev_and_atom": 0.5}, "run_times": ["r²SCAN ground state and Kubo–Greenwood sums in our DFT code (100 atoms): 116 s on 16 vCPUs (AMD EPYC)."]}